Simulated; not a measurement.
{"formula": "Zr2TiPd4Sb4", "space_group": "I-42m", "property": "relaxed structure and formation energy", "method": {"name": "r²SCAN", "program": "dft", "known_error": "On compounds other than oxides and halides in our tests, it missed measured formation enthalpies by 0.06 eV per atom and volumes by 1.6% on average. Its competing phases and elements may have used one too. Put on one zero, their energies agreed within 0.13 meV per atom in nine of ten, but about one magnetic run in fifty ended in another state."}, "notes": ["A learned potential took the relaxation's first steps, and DFT finished it. No distortion of lower symmetry was looked for, except any that an order of spins or orbitals brings, so the crystal may be unstable against one.", "The values with spin–orbit coupling rest on a further run, with no atom moved. All the others leave it out.", "The hull is built from a list of measured and predicted phases of these elements, in the same method. Most of those were relaxed by a learned potential and then loosely by DFT, which in a few left the potential's cell as it was.", "In our tests the cohesive energies of 22 transition metals missed by 0.4 eV per atom on average, and a compound carries its elements' errors in proportion.", "A label such as Sb1 counts that element's sites, in the structure's order.", "Our list of phases has no other structure of this formula, so none was compared."], "caution": "Some of these results are doubtful; see the notes after them.", "values": {"formation_energy_eV_per_atom": -0.767, "energy_above_hull_meV_per_atom": 6, "cohesive_energy_eV_per_atom": 4.64, "band_gap_eV": 0.65, "gap_is_direct": false, "least_direct_gap_eV": 0.94, "density_g_per_cm3": 7.73, "volume_Å3_per_atom": 22.33, "magnetic_order": "none", "formation_energy_with_spin_orbit_eV_per_atom": -0.764, "band_gap_with_spin_orbit_eV": 0.65, "least_direct_gap_with_spin_orbit_eV": 0.9, "dimensions_of_bonding": 3, "is_polar": false, "nearest_neighbours_Å": {"Ti–Pd": 2.6, "Pd–Sb": 2.69, "Zr–Pd": 2.71}, "neighbours": {"Zr": "4 Pd at 2.71 Å and 6 Sb (2 at 3.11 and 4 at 3.15 Å)", "Ti": "4 Pd at 2.60 Å and 6 Sb (4 at 3.14 and 2 at 3.27 Å)", "Pd": "1 Ti at 2.60 Å, 4 Sb (1 at 2.69, 2 at 2.72 and 1 at 2.74 Å) and 2 Zr at 2.71 Å", "Sb1": "4 Pd at 2.72 Å, 2 Zr at 3.11 Å and 2 Ti at 3.14 Å", "Sb2": "4 Pd (2 at 2.69 and 2 at 2.74 Å), 4 Zr at 3.15 Å and 1 Ti at 3.27 Å"}, "lowest_mixture_of_other_formulas": [{"formula": "Zr3Pd4Sb4", "space_group": "I-42m", "share_of_atoms": 0.667, "formation_energy_eV_per_atom": -0.832, "structure_is_from": "OQMD"}, {"formula": "Ti3Pd4Sb4", "space_group": "I-42m", "share_of_atoms": 0.333, "formation_energy_eV_per_atom": -0.656, "structure_is_from": "OQMD"}], "energy_above_that_mixture_meV_per_atom": 6}, "structure": {"cell": {"a": 6.287, "c": 12.426}, "sites": [["Zr", "4d", 0, 0.5, 0.25], ["Ti", "2a", 0, 0, 0], ["Pd", "8i", 0.2336, 0.2336, 0.1255], ["Sb", "4c", 0, 0.5, 0], ["Sb", "4e", 0, 0, 0.2634]], "relaxed_in": "r²SCAN", "before_relaxation": {"source": "a calculated one from the Open Quantum Materials Database", "space_group": "I-42m", "cell": {"a": 6.3, "c": 12.505}, "sites": [["Zr", "4d", 0, 0.5, 0.25], ["Ti", "2a", 0, 0, 0], ["Pd", "8i", 0.2342, 0.2342, 0.1247], ["Sb", "4c", 0, 0.5, 0], ["Sb", "4e", 0, 0, 0.2636]]}}, "notes_on_the_results": {"notes": ["With a gap as narrow as this crystal's, r²SCAN can put the wrong valley lowest, as it does in Ge.", "The formation energy is relative to ω-Zr (lower in r²SCAN than its usual form), ω-Ti (lower in r²SCAN than its usual form), fcc Pd (ferromagnetic in r²SCAN, unlike the real metal; the moments lower it by about 10 meV per atom) and rhombohedral Sb.", "No moments survive from a start with parallel spins.", "The band gap is indirect, from the zone-boundary point k = (0.5, 0.5, 0) to the zone-boundary point k = (0, 0, 1). The least direct gap lies at Γ. Here k is in the reciprocal axes of the conventional cell.", "Without spin–orbit coupling, a narrow gap in r²SCAN of a compound of Sb, Te, Hg or Tl can be too wide as well as too narrow."]}, "run_times": {"relaxation_and_ground_state": ["The learned potential PET-MAD, first guess at the structure, which DFT may not use (11 atoms): 14 s on 4 vCPUs (AMD EPYC).", "r²SCAN single point, 4 runs (11 atoms): from 14 s (75 k-points) to 23 s (6×6×6 k-mesh) on 4 vCPUs (AMD EPYC), summing to 76 s.", "r²SCAN relaxation (11 atoms, 75 k-points, 5 steps): 27 s on 4 vCPUs (AMD EPYC).", "r²SCAN single point with band energies, 2 runs (11 atoms, 5×5×5 k-mesh): 20 s (bands at 10 k-points) and 37 s (bands at 63 k-points) on 4 vCPUs (AMD EPYC).", "r²SCAN+SOC single point with band energies (11 atoms, 75 k-points, bands at 9 k-points): 23 s on 16 vCPUs (AMD EPYC).", "Together these used 18 vCPU-minutes."]}}